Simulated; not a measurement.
{"formula": "C4H8N2O5", "space_group": "Pnma", "property": "relaxed structure and formation energy", "method": {"name": "r²SCAN+rVV10", "program": "dft", "known_error": "On molecular and organic crystals with hydrogen in our tests, none with a Hubbard U, it put 14 formation energies 0.1 eV per atom below their measured enthalpies, and made volumes 5% too small, on average. Its competing phases and elements may have used any of our builds. Put on one zero, their energies agreed within 0.13 meV per atom in nine of ten, but about one magnetic run in fifty ended in another state."}, "notes": ["The hull is built from a list of measured and predicted phases of these elements, in the same method. Most of those were relaxed by a learned potential and then loosely by DFT, which in a few left the potential's cell as it was.", "The formation energy leaves out zero-point energy, which matters with so much hydrogen, and in our tests those of compounds rich in N–H bonds lay 0.06 to 0.19 eV per atom below their measured enthalpies.", "The cohesive energy is relative to free atoms, and not to free molecules.", "An organic compound can lie far above the hull and still keep, since its bonds change only over high barriers.", "The groups are judged by their atoms' distances, and leave out bonds to metals.", "A label such as C1 counts that element's sites, in the structure's order.", "The formation energy is relative to graphite, H₂ molecules, O₂ molecules and N₂ molecules.", "Our list of phases has no other structure of this formula, so none was compared.", "In a crystal of molecules, the gap in r²SCAN+rVV10 was typically 35 to 45% narrower than by G₀W₀ in our tests."], "structure": {"cell": {"a": 12.602, "b": 5.778, "c": 8.763}, "sites": [["C", "4c", 0.015, 0.25, 0.1293], ["C", "4c", 0.0765, 0.25, 0.3917], ["C", "4c", 0.1894, 0.25, 0.3385], ["C", "4c", 0.2057, 0.25, 0.1692], ["H", "4c", 0.1304, 0.25, 0.9616], ["H", "4c", 0.1409, 0.25, 0.6846], ["H", "4c", 0.2514, 0.25, 0.771], ["H", "4c", 0.4233, 0.25, 0.6601], ["H", "4c", 0.441, 0.25, 0.8392], ["H", "4c", 0.42, 0.25, 0.1806], ["H", "8d", 0.2298, 0.0989, 0.3863], ["O", "4c", 0.0539, 0.25, 0.5282], ["O", "4c", 0.1743, 0.25, 0.785], ["O", "4c", 0.2934, 0.25, 0.1087], ["O", "4c", 0.3877, 0.25, 0.759], ["O", "4c", 0.4398, 0.25, 0.459], ["N", "4c", 0.1176, 0.25, 0.0794], ["N", "4c", 0.4987, 0.25, 0.2154]], "relaxed_in": "r²SCAN+rVV10", "before_relaxation": {"source": "a measured one from the Crystallography Open Database", "space_group": "Pnma", "cell": {"a": 12.751, "b": 6.214, "c": 8.884}, "sites": [["C", "4c", 0.0151, 0.25, 0.1289], ["C", "4c", 0.0749, 0.25, 0.3894], ["C", "4c", 0.1868, 0.25, 0.3375], ["C", "4c", 0.2039, 0.25, 0.1703], ["H", "4c", 0.1303, 0.25, 0.982], ["H", "4c", 0.146, 0.25, 0.699], ["H", "4c", 0.236, 0.25, 0.776], ["H", "4c", 0.416, 0.25, 0.68], ["H", "4c", 0.426, 0.25, 0.826], ["H", "4c", 0.437, 0.25, 0.189], ["H", "8d", 0.2188, 0.129, 0.3774], ["O", "4c", 0.0522, 0.25, 0.5227], ["O", "4c", 0.1723, 0.25, 0.7843], ["O", "4c", 0.2902, 0.25, 0.1132], ["O", "4c", 0.3862, 0.25, 0.7597], ["O", "4c", 0.442, 0.25, 0.4583], ["N", "4c", 0.1172, 0.25, 0.0807], ["N", "4c", 0.4988, 0.25, 0.2178]]}}, "values": {"formation_energy_eV_per_atom": -0.749, "energy_above_hull_meV_per_atom": 88, "cohesive_energy_eV_per_atom": 4.61, "band_gap_eV": 4.3, "gap_is_direct": false, "least_direct_gap_eV": 4.33, "density_g_per_cm3": 1.71, "volume_Å3_per_atom": 8.4, "magnetic_order": "none", "covalent_groups_of_non_metals_per_formula_unit": {"C4H4N2O3": 1, "H2O": 2}, "dimensions_of_bonding": 0, "is_polar": false, "nearest_neighbours_Å": {"H–O": 0.97, "H–N": 1.04, "C–H": 1.09, "C–O": 1.22}, "neighbours": {"C1": "1 O at 1.22 Å and 2 N at 1.36 and 1.38 Å", "C2 and C4": "1 O at 1.23 Å, 1 N at 1.36 Å and 1 C at 1.50 Å", "C3": "2 H at 1.09 Å (106° apart) and 2 C at 1.50 Å (C–C–C 116°)", "H1 and H6": "1 N at 1.04 Å, facing 1 O at 1.64 to 1.71 Å (N–H···O 169 to 175°)", "H2, H4 and H5": "1 O at 0.97 to 0.98 Å, facing 1 O at 1.75 to 1.84 Å (O–H···O 159 to 173°)", "H3": "1 O at 0.98 Å, facing 1 O at 1.72 Å (O–H···O 176°)", "H7": "1 C at 1.09 Å", "O1, O3 and O5": "1 C at 1.22 to 1.23 Å", "O2 and O4": "2 H at 0.97 to 0.98 Å (108 to 109° apart)", "N1 and N2": "1 H at 1.04 Å and 2 C at 1.36 to 1.38 Å (C–N–C 125 to 126°)"}, "lowest_mixture_of_other_formulas": [{"formula": "NH4HCO3", "space_group": "Pccn", "share_of_atoms": 0.789, "formation_energy_eV_per_atom": -0.965, "structure_is_from": "the Materials Project"}, {"formula": "C3H3O3N3", "space_group": "C2/c", "share_of_atoms": 0.105, "formation_energy_eV_per_atom": -0.711, "structure_is_from": "the Materials Project"}, {"formula": "C", "share_of_atoms": 0.105}], "energy_above_that_mixture_meV_per_atom": 88}, "measured": ["Measured at 270 K: a = 12.751 Å, b = 6.214 Å and c = 8.884 Å (Nichol and Clegg, Acta Crystallographica B, 2005; COD 2100283). The relaxed volume is 9.3% smaller. In the measured cell, the relaxed fractional coordinates put every atom but H within 0.06 Å of its measured place, and every H within 0.25 Å. A measured place of H is often rough, above all where it was found with X-rays, which hardly see H and put it too near the atom that it is bonded to.", "Measured: volume 9.18 Å³/atom (218 K, diffraction).", "Measured: volume 9.26 Å³/atom (270 K, diffraction).", "Measured: volume 9.18 Å³/atom (219 K, diffraction)."], "notes_on_the_results": {"notes": ["DFT reaches this structure both by itself and after a learned potential has taken the relaxation's first steps. No distortion of lower symmetry was looked for, except any that an order of spins or orbitals brings, so the crystal may be unstable against one.", "Its volume ends 9% smaller and its cell's b ends 7% shorter than in the measured structure from which it began. The calculation leaves out thermal and zero-point expansion.", "The strongest bonds, judged by their lengths, form separate C₄H₄O₃N₂ and H₂O groups, and the shortest contact between those is H–O at 1.64 Å. Between atoms other than H it is O–N at 2.68 Å.", "No moments survive from a start with parallel spins.", "The band gap is indirect, from a point near k = (0.04, 0.08, 0.37) to Γ. At their nearest, the two edges' k-points lie 0.28 Å⁻¹ apart. The least direct gap lies at Γ. Here k is in the reciprocal axes of the conventional cell."]}, "run_times": {"relaxation_and_ground_state": ["The learned potential PET-MAD, first guess at the structure, which DFT may not use (76 atoms): 22 s on 4 vCPUs (Intel Xeon).", "r²SCAN+rVV10 single point, 2 runs (76 atoms, 18 k-points, spin-polarised): 16 to 27 s each on 16 vCPUs (Intel Xeon).", "r²SCAN+rVV10 relaxation, 4 runs (76 atoms): from 9 s (12 k-points, 6 steps) to 35 s (12 k-points, 8 steps) on 16 vCPUs, summing to 72 s.", "r²SCAN+rVV10 single point with band energies, 4 runs (76 atoms, 16 k-points): from 9 s (bands at 10 k-points) to 48 s (bands at 33 k-points) on 16 vCPUs, summing to 2.0 min.", "Together these used 65 vCPU-minutes."]}}